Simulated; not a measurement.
{"formula": "SrSi(AsO4)2", "space_group": "C2/m", "property": "Seebeck coefficient against doping and temperature", "of": {"carriers": "holes"}, "method": {"name": "Boltzmann equation at a constant relaxation time, on r²SCAN's bands with spin–orbit coupling", "program": "The DFT code and BoltzTraP2 26.3.1", "known_error": "In our only tests with gaps over 1 eV in r²SCAN, on three oxides and TiCoSb, whose gaps reach 2.2 eV, it fell short of all 14 measured coefficients, typically by a third."}, "notes": ["BoltzTraP2 interpolated the bands from 340 k-points that symmetry leaves distinct, and misses further points near the edges by about 1 meV.", "Each mass is that of one parabolic band with as many holes and the same conductivity or Seebeck coefficient.", "While one sign of carrier conducts, the coefficient depends on how the relaxation time changes with energy, and not on its length. The second set of values has scattering in proportion to the density of states, which in doped crystals missed measurements by more, nearly always falling short, and sometimes had the wrong sign.", "Doping only moves the Fermi level in the static crystal's bands, which is crude at 10²¹ per cm³. Phonon drag and polarons are left out, and whether the crystal can be so doped or so heated isn't calculated.", "The remaining notes are on the crystal's structure and ground state.", "The gap in r²SCAN is typically 20 to 30% too narrow, by our tests."], "caution": "Some of these results are doubtful; see the notes after them.", "structure": {"cell": {"a": 7.902, "b": 5.207, "c": 7.33, "beta": 93.94}, "sites": [["Sr", "2a", 0, 0, 0], ["Si", "2c", 0, 0, 0.5], ["As", "4i", 0.3672, 0, 0.6992], ["O", "4i", 0.2198, 0, 0.5239], ["O", "4i", 0.3104, 0, 0.9123], ["O", "8j", 0.0066, 0.2365, 0.3214]], "relaxed_in": "r²SCAN", "starting_structure": "a guess, made by putting other elements into a structure that a learned potential had relaxed, and scaling its cell"}, "values": {"net_doping_per_cm3": [1e+18, 1e+19, 1e+20, 1e+21], "seebeck_coefficient_microvolt_per_K": {"300 K": [680, 482, 286, 105], "600 K": [750, 552, 354, 160], "900 K": [786, 587, 389, 192]}, "seebeck_coefficient_with_scattering_by_density_of_states_microvolt_per_K": {"300 K": [637, 439, 246, 78], "600 K": [721, 523, 326, 142], "900 K": [766, 567, 369, 177]}, "seebeck_coefficient_by_axis_microvolt_per_K": {"best conducting": {"300 K": [686, 488, 292, 115], "600 K": [762, 563, 365, 172], "900 K": [795, 596, 398, 200]}, "second": {"300 K": [666, 468, 270, 80], "600 K": [717, 519, 320, 120], "900 K": [750, 552, 353, 156]}, "third": {"300 K": [725, 526, 328, 124], "600 K": [788, 590, 391, 192], "900 K": [831, 633, 434, 234]}}, "conductivity_over_relaxation_time_1e18_per_ohm_m_s": {"300 K": [0.014, 0.14, 1.4, 13], "600 K": [0.012, 0.12, 1.2, 11], "900 K": [0.011, 0.11, 1.1, 10]}, "conductivity_over_relaxation_time_by_axis_1e18_per_ohm_m_s": {"best conducting": {"300 K": [0.026, 0.26, 2.6, 26], "600 K": [0.025, 0.25, 2.5, 24], "900 K": [0.023, 0.23, 2.3, 23]}, "second": {"300 K": [0.014, 0.14, 1.4, 11], "600 K": [0.01, 0.1, 1.0, 8.3], "900 K": [0.0077, 0.077, 0.75, 6.4]}, "third": {"300 K": [0.00097, 0.0097, 0.1, 1.3], "600 K": [0.0012, 0.012, 0.12, 1.2], "900 K": [0.0013, 0.013, 0.13, 1.3]}}, "fermi_level_below_the_valence_band_top_eV": {"300 K": [-0.14, -0.08, -0.02, 0.07], "600 K": [-0.34, -0.22, -0.1, 0.05], "900 K": [-0.55, -0.37, -0.19, 0.01]}, "conductivity_mass_in_electron_masses": {"300 K": [2.1, 2.1, 2.1, 2.2], "600 K": [2.3, 2.3, 2.3, 2.5], "900 K": [2.6, 2.6, 2.6, 2.8]}, "seebeck_mass_in_electron_masses": {"300 K": [4.3, 4.3, 4.2, 3.8], "600 K": [3.6, 3.6, 3.6, 3.4], "900 K": [3.2, 3.2, 3.2, 3.0]}, "highest_power_factor_over_relaxation_time_1e10_W_per_m_K2_s": {"300 K": 16, "600 K": 29, "900 K": 37}, "doping_at_that_power_factor_per_cm3": {"300 K": 5e+20, "600 K": 8e+20, "900 K": 1e+21}, "seebeck_coefficient_at_that_power_factor_microvolt_per_K": {"300 K": 158, "600 K": 176, "900 K": 192}, "gap_of_these_bands_eV": 4.3}, "ground_state": {"method": "r²SCAN", "program": "dft", "energy_above_hull_meV_per_atom": 71, "magnetic_order": "none"}, "notes_on_the_results": {"notes": ["The bands have a gap of 4.30 eV, against a gap of 4.30 eV without spin–orbit coupling.", "Within 0.3 eV of their top, the valence bands have maxima at the zone-boundary point k = (1, 0, 0) (one valley) and at the zone-boundary point k = (0, 0, 0.5) (one valley, 0.16 eV lower). Here k is in the reciprocal axes of the conventional cell. Valleys with a barrier of under 15 meV between them count as one.", "The values without an axis are for grains of all orientations side by side. In so low a symmetry the axes are the conductivity's principal ones, which are found anew at each doping and temperature. It can conduct under 5% as well along the third as it does at best, so the coefficient there is of little use.", "The highest power factor is sought among the dopings of 10¹⁷ to 10²¹ per cm³ that give the coefficient the carriers' own sign, and leave the Fermi level within 0.5 eV of the gap. At 900 K it is still rising at one of those limits."]}, "run_times": {"this_property": ["r²SCAN+SOC single point with band energies, 3 runs (12 atoms, 64 k-points): from 13 s (bands at 54 k-points) to 40 s (bands at 244 k-points) on 16 vCPUs (Intel Xeon), summing to 74 s.", "BoltzTraP2, band interpolation and Boltzmann transport (12 atoms, 9 bands, 340 irreducible k-points): 13 s on 4 vCPUs (Intel Xeon).", "BoltzTraP2, band interpolation and search for valleys (12 atoms, 9 bands, 340 irreducible k-points): 5 s on 4 vCPUs (Intel Xeon).", "Together these used 21 vCPU-minutes."]}}